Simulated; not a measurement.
{"series": "Guests in place of Co at the coincidence interface of Si-terminated CoSi2(111) with N-terminated wurtzite AlN(000-1)", "what_changes": "the guest", "about": "These values are gathered from the members' own records, and the series may have further members that aren't given here. A pair of members is compared in the methods that have both. The methods disagree on it if two put it in opposite orders, each by more than any stated margin, and it's otherwise too close to tell if one is within that margin. Signs are counted likewise. A percentage is null where the mean size is within the margin. Agreement between methods doesn't show that they're right.", "quantities": [{"quantity": "segregation energy, in eV: the guest's lowest form at the interface less its lowest in the bulk, so negative where it's bound", "methods_and_checks": [{"for": ["Al in place of Co", "Si in place of Co", "P in place of Co", "Cu in place of Co"], "about": "r²SCAN relaxations, from a learned potential's search, with the other methods as single points on those structures, scaled to their own lattices. They're at 0 K, with one guest in a small periodic cell. A guest is kept to its named sort of site, in the bulk too, though it may prefer another. In our tests on 6 cases at interfaces, twice the area moved the lowest segregation energy by 0.04 eV on average (8% of the mean size, and at most 0.11 eV), and the change in the work of separation by 0.07 eV on average (8% of the mean size, and at most 0.18 eV). Harder searches on other potentials found a form over 0.05 eV lower, in the bulk or at the interface, in none of 20 random cases, and on the faces in 4 of 20. None of those tests had a compound wire or SiO2. Too few measurements could be compared to pass or fail our segregation energies at interfaces. Against the only one, a loosely measured enthalpy at Al's interface with Al₂O₃, r²SCAN bound the guest too weakly, by 57% of the measured size."}, {"for": ["S in place of Co", "Cl in place of Co"], "about": "r²SCAN relaxations, from a learned potential's search, with the other methods as single points on those structures, scaled to their own lattices. They're at 0 K, with one guest in a small periodic cell. A guest is kept to its named sort of site, in the bulk too, though it may prefer another. In our tests on 6 cases at interfaces, twice the area moved the lowest segregation energy by 0.04 eV on average (8% of the mean size, and at most 0.11 eV), and the change in the work of separation by 0.07 eV on average (8% of the mean size, and at most 0.18 eV). Harder searches on other potentials found a form over 0.05 eV lower, in the bulk or at the interface, in none of 20 random cases, and on the faces in 4 of 20. None of those tests had a compound wire or SiO2. The perfect crystal's energy, from which a segregation energy counts, is corrected to a cell of 324 sites, by r²SCAN's change there, in every method. Too few measurements could be compared to pass or fail our segregation energies at interfaces. Against the only one, a loosely measured enthalpy at Al's interface with Al₂O₃, r²SCAN bound the guest too weakly, by 57% of the measured size."}, {"for": ["Mn in place of Co"], "about": "r²SCAN relaxations, from a learned potential's search, with the other methods as single points on those structures, scaled to their own lattices. They're at 0 K, with one guest in a small periodic cell. A guest is kept to its named sort of site, in the bulk too, though it may prefer another. In our tests on 6 cases at interfaces, twice the area moved the lowest segregation energy by 0.04 eV on average (8% of the mean size, and at most 0.11 eV), and the change in the work of separation by 0.07 eV on average (8% of the mean size, and at most 0.18 eV). Harder searches on other potentials found a form over 0.05 eV lower, in the bulk or at the interface, in none of 20 random cases, and on the faces in 4 of 20. None of those tests had a compound wire or SiO2. Too few measurements could be compared to pass or fail our segregation energies at interfaces. Against the only one, a loosely measured enthalpy at Al's interface with Al₂O₃, r²SCAN bound the guest too weakly, by 57% of the measured size."}], "members": [{"member": "Al in place of Co", "r²SCAN": -2.09, "PBEsol": -2.03, "RPBE": -1.95}, {"member": "Si in place of Co", "r²SCAN": -0.74, "RPBE": -0.75}, {"member": "P in place of Co", "r²SCAN": -0.34, "PBEsol": -0.21, "RPBE": -0.45}, {"member": "S in place of Co", "r²SCAN": -0.7, "PBEsol": -0.32, "RPBE": -0.73}, {"member": "Cl in place of Co", "note": "A form that counts at the interface moves three or more of the host's atoms by over 0.6 Å in this narrow cell, so its energy may depend on the coverage. ", "r²SCAN": -1.66, "PBEsol": -1.32, "RPBE": -1.63}, {"member": "Mn in place of Co", "r²SCAN": -1.38, "PBEsol": -1.07, "RPBE": -1.09}, {"member": "Cu in place of Co", "r²SCAN": -0.63, "PBEsol": -0.35, "RPBE": -0.75}]}, {"quantity": "change in the ideal work of separation, in eV for each guest, when the interface is parted into two free faces, with the guest on the face of the wire", "methods_and_checks": [{"for": ["Si in place of Co", "P in place of Co", "S in place of Co", "Cl in place of Co", "Cu in place of Co"], "about": "r²SCAN relaxations, from a learned potential's search, with the other methods as single points on those structures, scaled to their own lattices. They're at 0 K, with one guest in a small periodic cell. A guest is kept to its named sort of site, in the bulk too, though it may prefer another. In our tests on 6 cases at interfaces, twice the area moved the lowest segregation energy by 0.04 eV on average (8% of the mean size, and at most 0.11 eV), and the change in the work of separation by 0.07 eV on average (8% of the mean size, and at most 0.18 eV). Harder searches on other potentials found a form over 0.05 eV lower, in the bulk or at the interface, in none of 20 random cases, and on the faces in 4 of 20. None of those tests had a compound wire or SiO2. This sort missed its lab check, of the sign of a guest's effect on adhesion. With the guest in the lowest form that counted on either face, r²SCAN (in some cases r²SCAN+rVV10) had the right sign in 12 of 13 cases where it lowers a measured adhesion, and in 6 of 11 where it raises one (3 of 11 before we found values on oxides' faces unsound, and stopped counting them). With the guest kept on the wire's face those were 9 of 13 and 9 of 11. Most of the measurements are loose, and a bare face can be far more reactive than a real one."}, {"for": ["Mn in place of Co"], "about": "r²SCAN relaxations, from a learned potential's search, with the other methods as single points on those structures, scaled to their own lattices. They're at 0 K, with one guest in a small periodic cell. A guest is kept to its named sort of site, in the bulk too, though it may prefer another. In our tests on 6 cases at interfaces, twice the area moved the lowest segregation energy by 0.04 eV on average (8% of the mean size, and at most 0.11 eV), and the change in the work of separation by 0.07 eV on average (8% of the mean size, and at most 0.18 eV). Harder searches on other potentials found a form over 0.05 eV lower, in the bulk or at the interface, in none of 20 random cases, and on the faces in 4 of 20. None of those tests had a compound wire or SiO2. This sort missed its lab check, of the sign of a guest's effect on adhesion. With the guest in the lowest form that counted on either face, r²SCAN (in some cases r²SCAN+rVV10) had the right sign in 12 of 13 cases where it lowers a measured adhesion, and in 6 of 11 where it raises one (3 of 11 before we found values on oxides' faces unsound, and stopped counting them). With the guest kept on the wire's face those were 9 of 13 and 9 of 11. Most of the measurements are loose, and a bare face can be far more reactive than a real one."}], "members": [{"member": "Si in place of Co", "note": "In r²SCAN, PBEsol and RPBE, on the faces, the cell without the guest is magnetic, and the guest can change its moments. The clean CoSi2 parts more easily within itself, so this isn't where the joint would break, and its own atoms may also gain by staying on the other face. ", "r²SCAN": -0.75, "PBEsol": -0.78, "RPBE": -0.56}, {"member": "P in place of Co", "note": "In r²SCAN, PBEsol and RPBE, on the faces, the cell without the guest is magnetic, and the guest can change its moments. The clean CoSi2 parts more easily within itself, so this isn't where the joint would break, and its own atoms may also gain by staying on the other face.", "r²SCAN": -1.44, "PBEsol": -1.5, "RPBE": -1.16}, {"member": "S in place of Co", "note": "In r²SCAN, PBEsol and RPBE, on the faces, the cell without the guest is magnetic, and the guest can change its moments. The clean CoSi2 parts more easily within itself, so this isn't where the joint would break, and its own atoms may also gain by staying on the other face.", "r²SCAN": -1.56, "PBEsol": -1.75, "RPBE": -1.43}, {"member": "Cl in place of Co", "note": "A form that counts at the interface moves three or more of the host's atoms by over 0.6 Å in this narrow cell, so its energy may depend on the coverage. In r²SCAN, PBEsol and RPBE, on the faces, the cell without the guest is magnetic, and the guest can change its moments. The clean CoSi2 parts more easily within itself, so this isn't where the joint would break, and its own atoms may also gain by staying on the other face.", "r²SCAN": -2.33, "PBEsol": -2.24, "RPBE": -2.14}, {"member": "Mn in place of Co", "r²SCAN": 0.82, "PBEsol": 0.92, "RPBE": 0.83}, {"member": "Cu in place of Co", "note": "In r²SCAN, PBEsol and RPBE, on the faces, the cell without the guest is magnetic, and the guest can change its moments. The clean CoSi2 parts more easily within itself, so this isn't where the joint would break, and its own atoms may also gain by staying on the other face. ", "r²SCAN": 0.05, "PBEsol": -0.23, "RPBE": 0.18}], "agreement": {"margin": 0.05, "PBEsol against r²SCAN": {"on_each_member's_sign": {"agree": 5, "disagree": 0, "too_close_to_tell": 1}, "on_each_pair's_order": {"agree": 15, "disagree": 0}, "mean_difference": -0.0617, "mean_absolute_difference_as_percent_of_the_mean_size": 10.8, "mean_absolute_difference_in_changes_between_members_as_percent_of_their_mean_size": 13.0}, "RPBE against r²SCAN": {"on_each_member's_sign": {"agree": 5, "disagree": 0, "too_close_to_tell": 1}, "on_each_pair's_order": {"agree": 15, "disagree": 0}, "mean_difference": 0.155, "mean_absolute_difference_as_percent_of_the_mean_size": 13.4, "mean_absolute_difference_in_changes_between_members_as_percent_of_their_mean_size": 7.5}}}, {"quantity": "change in the ideal work of separation, in eV for each guest, when the interface is parted into two free faces, with the guest on the face of the other material", "methods_and_checks": [{"for": ["Si in place of Co", "Cu in place of Co"], "about": "r²SCAN relaxations, from a learned potential's search, with the other methods as single points on those structures, scaled to their own lattices. They're at 0 K, with one guest in a small periodic cell. A guest is kept to its named sort of site, in the bulk too, though it may prefer another. In our tests on 6 cases at interfaces, twice the area moved the lowest segregation energy by 0.04 eV on average (8% of the mean size, and at most 0.11 eV), and the change in the work of separation by 0.07 eV on average (8% of the mean size, and at most 0.18 eV). Harder searches on other potentials found a form over 0.05 eV lower, in the bulk or at the interface, in none of 20 random cases, and on the faces in 4 of 20. None of those tests had a compound wire or SiO2. This sort missed its lab check, of the sign of a guest's effect on adhesion. With the guest in the lowest form that counted on either face, r²SCAN (in some cases r²SCAN+rVV10) had the right sign in 12 of 13 cases where it lowers a measured adhesion, and in 6 of 11 where it raises one (3 of 11 before we found values on oxides' faces unsound, and stopped counting them). With the guest kept on the wire's face those were 9 of 13 and 9 of 11. Most of the measurements are loose, and a bare face can be far more reactive than a real one."}, {"for": ["Mn in place of Co"], "about": "r²SCAN relaxations, from a learned potential's search, with the other methods as single points on those structures, scaled to their own lattices. They're at 0 K, with one guest in a small periodic cell. A guest is kept to its named sort of site, in the bulk too, though it may prefer another. In our tests on 6 cases at interfaces, twice the area moved the lowest segregation energy by 0.04 eV on average (8% of the mean size, and at most 0.11 eV), and the change in the work of separation by 0.07 eV on average (8% of the mean size, and at most 0.18 eV). Harder searches on other potentials found a form over 0.05 eV lower, in the bulk or at the interface, in none of 20 random cases, and on the faces in 4 of 20. None of those tests had a compound wire or SiO2. This sort missed its lab check, of the sign of a guest's effect on adhesion. With the guest in the lowest form that counted on either face, r²SCAN (in some cases r²SCAN+rVV10) had the right sign in 12 of 13 cases where it lowers a measured adhesion, and in 6 of 11 where it raises one (3 of 11 before we found values on oxides' faces unsound, and stopped counting them). With the guest kept on the wire's face those were 9 of 13 and 9 of 11. Most of the measurements are loose, and a bare face can be far more reactive than a real one."}], "members": [{"member": "Si in place of Co", "note": "In r²SCAN, PBEsol and RPBE, on the faces, the cell without the guest is magnetic, and the guest can change its moments. The clean CoSi2 parts more easily within itself, so this isn't where the joint would break, and its own atoms may also gain by staying on the other face. ", "r²SCAN": -3.3, "PBEsol": -3.97, "RPBE": -3.11}, {"member": "Mn in place of Co", "r²SCAN": -1.31}, {"member": "Cu in place of Co", "note": "In r²SCAN, PBEsol and RPBE, on the faces, the cell without the guest is magnetic, and the guest can change its moments. The clean CoSi2 parts more easily within itself, so this isn't where the joint would break, and its own atoms may also gain by staying on the other face. ", "r²SCAN": 0.71, "PBEsol": 0.33, "RPBE": 0.75}]}]}